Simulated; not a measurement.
{"formula": "Rb2TeBr6", "space_group": "Fm-3m", "property": "relaxed structure and ground state", "method": {"name": "optB88-vdW", "program": "VASP 6.6.1", "in_general": "The crystal is relaxed with density functional theory in VASP, a plane-wave PAW code, using optB88-vdW, a nonlocal van der Waals functional, with spin. DFT starts from a learned potential's guess (PET-MAD or PET-OMat) where that lies near the starting structure, and from the starting structure too where the guess goes far. A few collinear magnetic orders are tried wherever a moment survives, and the relaxation keeps the starting symmetry unless such an order lowers it. All this is at 0 K, for perfectly ordered crystals, without zero-point energy, spin–orbit coupling or a Hubbard U. VASP gives the energies, forces and stresses, and our own optimiser moves the atoms and the cell, with the stress corrected for the finite cutoff."}, "values": {"volume_Å3_per_atom": 34.58, "density_g_per_cm3": 4.15, "formation_energy_eV_per_atom": -1.104, "band_gap_eV": 1.78, "least_direct_gap_eV": 2.08, "magnetic_order": "none"}, "structure": {"cell": {"a": 10.758}, "sites": [["Rb", "8c", 0.25, 0.25, 0.25], ["Te", "4a", 0, 0, 0], ["Br", "24e", 0.2543, 0, 0]], "relaxed_in": "optB88-vdW", "starting_structure": "a calculated one from the Materials Project", "before_relaxation": {"space_group": "Fm-3m", "cell": {"a": 11.128}, "sites": [["Rb", "8c", 0.25, 0.25, 0.25], ["Te", "4a", 0, 0, 0], ["Br", "24e", 0.2457, 0, 0]]}}, "notes_on_the_results": {"notes": ["Relaxed Rb₂TeBr₆: space group Fm-3m, 9 atoms in the primitive cell, 34.58 Å³ per atom, 4.15 g/cm³", "Neighbours: Rb has 12 Br at 3.80 Å [RbBr₁₂ cuboctahedron]. Te has 6 Br at 2.74 Å [TeBr₆ octahedron]. Br has 1 Te at 2.74 Å and 4 Rb at 3.80 Å.", "Formation energy: −1.104 eV per atom, from bcc Rb (space group Im-3m), trigonal Te (space group P3_121) and solid Br₂ (space group Cmce).", "Magnetism: no moments survive from a start with parallel spins.", "Band gap (optB88-vdW): 1.78 eV, indirect, from W to L. The least direct gap is 2.08 eV, at L."]}, "run_times": {"this_calculation": ["The learned potential PET-MAD, first guess at the structure, which DFT may not use (9 atoms): 13 s on 4 vCPUs (AMD EPYC).", "VASP, optB88-vdW single point, 2 runs (9 atoms): 50 s (4×4×4 k-mesh) and 55 s (16 k-points, spin-polarised, light settings) on 16 vCPUs (AMD EPYC).", "The learned potential PET-OMat, finite-difference Hessian to precondition DFT's relaxation (9 atoms): 9 s on 4 vCPUs (AMD EPYC).", "VASP, optB88-vdW relaxation (9 atoms, 16 k-points, 5 steps): 5.5 min on 16 vCPUs (AMD EPYC).", "VASP, optB88-vdW single point with band energies (9 atoms, 3×3×3 k-mesh, bands at 33 k-points): 71 s on 16 vCPUs (AMD EPYC).", "Together these used 2.3 vCPU-hours."]}}